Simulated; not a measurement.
{"series": "the step X–Y + H₂ → X–H + H–Y (X and Y are the bond's own atoms), at the bonds of one interface in a stack of amorphous HfO₂ on amorphous InGaZnO₄, at interface 1, amorphous InGaZnO₄ under amorphous HfO₂", "what_changes": "the bond", "about": "These values are gathered from the members' own records, and the series may have further members that aren't given here. A pair of members is compared in the methods that have both. The methods disagree on it if two put it in opposite orders, each by more than any stated margin, and it's otherwise too close to tell if one is within that margin. Signs are counted likewise. A percentage is null where the mean size is within the margin. Agreement between methods doesn't show that they're right.", "quantities": [{"quantity": "the barrier from the start, in eV", "methods_and_checks": ["Plane-wave PAW DFT, with waves that fade out about a cutoff of 510 eV and end at 561, the one k-point (¼, ¼, ¼) and 0.01 eV of Gaussian smearing. A learned potential proposed each route, and r²SCAN and HSE06 each relaxed its ends and its elastic band, unless a member's note says otherwise. The other hybrids are single points on HSE06's path, and the other functionals on r²SCAN's. Each member has its own lowest route, so the partner atoms can differ, as well as what the series changes. A route has a start and an end. Each is this route's own local minimum, with the reactants or the products side by side, and their lowest form can lie well under it. Against 10 measured activation energies of H₂'s reaction with dangling bonds and of the H's loss, with zero-point terms, HSE06 was 0.35 eV off on average (16% of their size). That missed our marks, but beat predicting no change between like cases. The others' mean misses were: HISS 0.36 eV (17%), r²SCAN 0.39 eV (18%). At the Si and Ge of a channel, its barriers counted from H₂ in the gas were on average 0.33 eV too low (21%), and its energies to free an H atom 0.48 eV too high (18%). Some of the measured barriers count from H₂ dissolved in the oxide, which could move that first error by 0.1 eV (6%) either way. Those are all in Si, SiGe, SiC or SiO₂, and no other material's, passivant's or step's energy was checked."], "members": [{"member": "one of the stack's own Hf–O bonds, at Hf173–O136, 2.3 Å into the amorphous HfO₂ from interface 1, amorphous InGaZnO₄ under amorphous HfO₂", "HSE06": 0.37, "HISS": 0.45, "r²SCAN": 0.37, "r²SCAN+rVV10": 0.37, "RPBE": 0.36}, {"member": "one of the stack's own Zn–O bonds, at Zn41–O84, 0.4 Å into the amorphous HfO₂ from interface 1, amorphous InGaZnO₄ under amorphous HfO₂", "note": "In r²SCAN another route's start, with the reactants placed otherwise, lies 0.56 eV under this one's, so the barrier from there is that much higher. In r²SCAN another route's end, with the products placed otherwise, lies 0.57 eV under this one's, so the barrier from there is that much higher. The two paths differ in whether Zn57–O257, Zn57–H261 and Ga11–H261 change, so some of the functionals' spread may come from that.", "HSE06": 0.77, "HISS": 0.9, "r²SCAN": 0.77, "r²SCAN+rVV10": 0.76, "RPBE": 0.64}], "agreement": {"margin": 0.05, "all methods": {"on_each_member's_sign": {"agree": 2, "disagree": 0}, "on_each_pair's_order": {"agree": 1, "disagree": 0}}, "HISS against HSE06": {"on_each_member's_sign": {"agree": 2, "disagree": 0}, "on_each_pair's_order": {"agree": 1, "disagree": 0}, "mean_difference": 0.105, "mean_absolute_difference_as_percent_of_the_mean_size": 18.4, "mean_absolute_difference_in_changes_between_members_as_percent_of_their_mean_size": 12.5}, "r²SCAN against HSE06": {"on_each_member's_sign": {"agree": 2, "disagree": 0}, "on_each_pair's_order": {"agree": 1, "disagree": 0}, "mean_difference": 0.0, "mean_absolute_difference_as_percent_of_the_mean_size": 0.0, "mean_absolute_difference_in_changes_between_members_as_percent_of_their_mean_size": 0.0}, "r²SCAN+rVV10 against HSE06": {"on_each_member's_sign": {"agree": 2, "disagree": 0}, "on_each_pair's_order": {"agree": 1, "disagree": 0}, "mean_difference": -0.005, "mean_absolute_difference_as_percent_of_the_mean_size": 0.9, "mean_absolute_difference_in_changes_between_members_as_percent_of_their_mean_size": 2.5}, "RPBE against HSE06": {"on_each_member's_sign": {"agree": 2, "disagree": 0}, "on_each_pair's_order": {"agree": 1, "disagree": 0}, "mean_difference": -0.07, "mean_absolute_difference_as_percent_of_the_mean_size": 12.3, "mean_absolute_difference_in_changes_between_members_as_percent_of_their_mean_size": 30.0}}}, {"quantity": "the reverse barrier, in eV", "methods_and_checks": ["Plane-wave PAW DFT, with waves that fade out about a cutoff of 510 eV and end at 561, the one k-point (¼, ¼, ¼) and 0.01 eV of Gaussian smearing. A learned potential proposed each route, and r²SCAN and HSE06 each relaxed its ends and its elastic band, unless a member's note says otherwise. The other hybrids are single points on HSE06's path, and the other functionals on r²SCAN's. Each member has its own lowest route, so the partner atoms can differ, as well as what the series changes. A route has a start and an end. Each is this route's own local minimum, with the reactants or the products side by side, and their lowest form can lie well under it. Against 10 measured activation energies of H₂'s reaction with dangling bonds and of the H's loss, with zero-point terms, HSE06 was 0.35 eV off on average (16% of their size). That missed our marks, but beat predicting no change between like cases. The others' mean misses were: HISS 0.36 eV (17%), r²SCAN 0.39 eV (18%). At the Si and Ge of a channel, its barriers counted from H₂ in the gas were on average 0.33 eV too low (21%), and its energies to free an H atom 0.48 eV too high (18%). Some of the measured barriers count from H₂ dissolved in the oxide, which could move that first error by 0.1 eV (6%) either way. Those are all in Si, SiGe, SiC or SiO₂, and no other material's, passivant's or step's energy was checked."], "members": [{"member": "one of the stack's own Hf–O bonds, at Hf173–O136, 2.3 Å into the amorphous HfO₂ from interface 1, amorphous InGaZnO₄ under amorphous HfO₂", "HSE06": 0.45, "HISS": 0.52, "r²SCAN": 0.35, "r²SCAN+rVV10": 0.34, "RPBE": 0.29}, {"member": "one of the stack's own Zn–O bonds, at Zn41–O84, 0.4 Å into the amorphous HfO₂ from interface 1, amorphous InGaZnO₄ under amorphous HfO₂", "note": "In r²SCAN another route's start, with the reactants placed otherwise, lies 0.56 eV under this one's, so the barrier from there is that much higher. In r²SCAN another route's end, with the products placed otherwise, lies 0.57 eV under this one's, so the barrier from there is that much higher. The two paths differ in whether Zn57–O257, Zn57–H261 and Ga11–H261 change, so some of the functionals' spread may come from that.", "HSE06": 0.43, "HISS": 0.48, "r²SCAN": 0.38, "r²SCAN+rVV10": 0.37, "RPBE": 0.34}], "agreement": {"margin": 0.05, "all methods": {"on_each_member's_sign": {"agree": 2, "disagree": 0}, "on_each_pair's_order": {"agree": 0, "disagree": 0, "too_close_to_tell": 1}}, "HISS against HSE06": {"on_each_member's_sign": {"agree": 2, "disagree": 0}, "on_each_pair's_order": {"agree": 0, "disagree": 0, "too_close_to_tell": 1}, "mean_difference": 0.06, "mean_absolute_difference_as_percent_of_the_mean_size": 13.6, "mean_absolute_difference_in_changes_between_members_as_percent_of_their_mean_size": null}, "r²SCAN against HSE06": {"on_each_member's_sign": {"agree": 2, "disagree": 0}, "on_each_pair's_order": {"agree": 0, "disagree": 0, "too_close_to_tell": 1}, "mean_difference": -0.075, "mean_absolute_difference_as_percent_of_the_mean_size": 17.0, "mean_absolute_difference_in_changes_between_members_as_percent_of_their_mean_size": null}, "r²SCAN+rVV10 against HSE06": {"on_each_member's_sign": {"agree": 2, "disagree": 0}, "on_each_pair's_order": {"agree": 0, "disagree": 0, "too_close_to_tell": 1}, "mean_difference": -0.085, "mean_absolute_difference_as_percent_of_the_mean_size": 19.3, "mean_absolute_difference_in_changes_between_members_as_percent_of_their_mean_size": null}, "RPBE against HSE06": {"on_each_member's_sign": {"agree": 2, "disagree": 0}, "on_each_pair's_order": {"agree": 0, "disagree": 0, "too_close_to_tell": 1}, "mean_difference": -0.125, "mean_absolute_difference_as_percent_of_the_mean_size": 28.4, "mean_absolute_difference_in_changes_between_members_as_percent_of_their_mean_size": null}}}, {"quantity": "the reaction energy, in eV", "methods_and_checks": ["Plane-wave PAW DFT, with waves that fade out about a cutoff of 510 eV and end at 561, the one k-point (¼, ¼, ¼) and 0.01 eV of Gaussian smearing. A learned potential proposed each route, and r²SCAN and HSE06 each relaxed its ends and its elastic band, unless a member's note says otherwise. The other hybrids are single points on HSE06's path, and the other functionals on r²SCAN's. Each member has its own lowest route, so the partner atoms can differ, as well as what the series changes. A route has a start and an end. Each is this route's own local minimum, with the reactants or the products side by side, and their lowest form can lie well under it. Against 10 measured activation energies of H₂'s reaction with dangling bonds and of the H's loss, with zero-point terms, HSE06 was 0.35 eV off on average (16% of their size). That missed our marks, but beat predicting no change between like cases. The others' mean misses were: HISS 0.36 eV (17%), r²SCAN 0.39 eV (18%). At the Si and Ge of a channel, its barriers counted from H₂ in the gas were on average 0.33 eV too low (21%), and its energies to free an H atom 0.48 eV too high (18%). Some of the measured barriers count from H₂ dissolved in the oxide, which could move that first error by 0.1 eV (6%) either way. Those are all in Si, SiGe, SiC or SiO₂, and no other material's, passivant's or step's energy was checked."], "members": [{"member": "one of the stack's own Hf–O bonds, at Hf173–O136, 2.3 Å into the amorphous HfO₂ from interface 1, amorphous InGaZnO₄ under amorphous HfO₂", "HSE06": -0.08, "HISS": -0.07, "r²SCAN": 0.02, "r²SCAN+rVV10": 0.03, "RPBE": 0.06}, {"member": "one of the stack's own Zn–O bonds, at Zn41–O84, 0.4 Å into the amorphous HfO₂ from interface 1, amorphous InGaZnO₄ under amorphous HfO₂", "note": "In r²SCAN another route's start, with the reactants placed otherwise, lies 0.56 eV under this one's, so the barrier from there is that much higher. In r²SCAN another route's end, with the products placed otherwise, lies 0.57 eV under this one's, so the barrier from there is that much higher. The two paths differ in whether Zn57–O257, Zn57–H261 and Ga11–H261 change, so some of the functionals' spread may come from that.", "HSE06": 0.33, "HISS": 0.42, "r²SCAN": 0.39, "r²SCAN+rVV10": 0.39, "RPBE": 0.29}], "agreement": {"margin": 0.05, "all methods": {"on_each_member's_sign": {"agree": 1, "disagree": 1}, "on_each_pair's_order": {"agree": 1, "disagree": 0}}, "HISS against HSE06": {"on_each_member's_sign": {"agree": 2, "disagree": 0}, "on_each_pair's_order": {"agree": 1, "disagree": 0}, "mean_difference": 0.05, "mean_absolute_difference_as_percent_of_the_mean_size": 24.4, "mean_absolute_difference_in_changes_between_members_as_percent_of_their_mean_size": 19.5}, "r²SCAN against HSE06": {"on_each_member's_sign": {"agree": 1, "disagree": 0, "too_close_to_tell": 1}, "on_each_pair's_order": {"agree": 1, "disagree": 0}, "mean_difference": 0.08, "mean_absolute_difference_as_percent_of_the_mean_size": 39.0, "mean_absolute_difference_in_changes_between_members_as_percent_of_their_mean_size": 9.8}, "r²SCAN+rVV10 against HSE06": {"on_each_member's_sign": {"agree": 1, "disagree": 0, "too_close_to_tell": 1}, "on_each_pair's_order": {"agree": 1, "disagree": 0}, "mean_difference": 0.085, "mean_absolute_difference_as_percent_of_the_mean_size": 41.5, "mean_absolute_difference_in_changes_between_members_as_percent_of_their_mean_size": 12.2}, "RPBE against HSE06": {"on_each_member's_sign": {"agree": 1, "disagree": 1}, "on_each_pair's_order": {"agree": 1, "disagree": 0}, "mean_difference": 0.05, "mean_absolute_difference_as_percent_of_the_mean_size": 43.9, "mean_absolute_difference_in_changes_between_members_as_percent_of_their_mean_size": 43.9}}}, {"quantity": "the top's height over the separated reactants, with the site neutral, any molecule in the gas and any carrier at the band edge of amorphous InGaZnO₄, in eV", "methods_and_checks": ["Plane-wave PAW DFT, with waves that fade out about a cutoff of 510 eV and end at 561, the one k-point (¼, ¼, ¼) and 0.01 eV of Gaussian smearing. A learned potential proposed each route, and r²SCAN and HSE06 each relaxed its ends and its elastic band, unless a member's note says otherwise. The other hybrids are single points on HSE06's path, and the other functionals on r²SCAN's. Each member has its own lowest route, so the partner atoms can differ, as well as what the series changes. A route has a start and an end. Each is this route's own local minimum, with the reactants or the products side by side, and their lowest form can lie well under it. Against 10 measured activation energies of H₂'s reaction with dangling bonds and of the H's loss, with zero-point terms, HSE06 was 0.35 eV off on average (16% of their size). That missed our marks, but beat predicting no change between like cases. The others' mean misses were: HISS 0.36 eV (17%), r²SCAN 0.39 eV (18%). At the Si and Ge of a channel, its barriers counted from H₂ in the gas were on average 0.33 eV too low (21%), and its energies to free an H atom 0.48 eV too high (18%). Some of the measured barriers count from H₂ dissolved in the oxide, which could move that first error by 0.1 eV (6%) either way. Those are all in Si, SiGe, SiC or SiO₂, and no other material's, passivant's or step's energy was checked."], "members": [{"member": "one of the stack's own Hf–O bonds, at Hf173–O136, 2.3 Å into the amorphous HfO₂ from interface 1, amorphous InGaZnO₄ under amorphous HfO₂", "HSE06": 1.77, "HISS": 1.75, "r²SCAN": 1.68, "r²SCAN+rVV10": 1.55, "RPBE": 2.28}, {"member": "one of the stack's own Zn–O bonds, at Zn41–O84, 0.4 Å into the amorphous HfO₂ from interface 1, amorphous InGaZnO₄ under amorphous HfO₂", "note": "In r²SCAN another route's start, with the reactants placed otherwise, lies 0.56 eV under this one's, so the barrier from there is that much higher. In r²SCAN another route's end, with the products placed otherwise, lies 0.57 eV under this one's, so the barrier from there is that much higher. The two paths differ in whether Zn57–O257, Zn57–H261 and Ga11–H261 change, so some of the functionals' spread may come from that.", "HSE06": 2.27, "HISS": 2.35, "r²SCAN": 2.22, "r²SCAN+rVV10": 2.09, "RPBE": 2.56}], "agreement": {"margin": 0.05, "all methods": {"on_each_member's_sign": {"agree": 2, "disagree": 0}, "on_each_pair's_order": {"agree": 1, "disagree": 0}}, "HISS against HSE06": {"on_each_member's_sign": {"agree": 2, "disagree": 0}, "on_each_pair's_order": {"agree": 1, "disagree": 0}, "mean_difference": 0.03, "mean_absolute_difference_as_percent_of_the_mean_size": 2.5, "mean_absolute_difference_in_changes_between_members_as_percent_of_their_mean_size": 20.0}, "r²SCAN against HSE06": {"on_each_member's_sign": {"agree": 2, "disagree": 0}, "on_each_pair's_order": {"agree": 1, "disagree": 0}, "mean_difference": -0.07, "mean_absolute_difference_as_percent_of_the_mean_size": 3.5, "mean_absolute_difference_in_changes_between_members_as_percent_of_their_mean_size": 8.0}, "r²SCAN+rVV10 against HSE06": {"on_each_member's_sign": {"agree": 2, "disagree": 0}, "on_each_pair's_order": {"agree": 1, "disagree": 0}, "mean_difference": -0.2, "mean_absolute_difference_as_percent_of_the_mean_size": 9.9, "mean_absolute_difference_in_changes_between_members_as_percent_of_their_mean_size": 8.0}, "RPBE against HSE06": {"on_each_member's_sign": {"agree": 2, "disagree": 0}, "on_each_pair's_order": {"agree": 1, "disagree": 0}, "mean_difference": 0.4, "mean_absolute_difference_as_percent_of_the_mean_size": 19.8, "mean_absolute_difference_in_changes_between_members_as_percent_of_their_mean_size": 44.0}}}]}